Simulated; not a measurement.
{"formula": "Y3ONS2", "space_group": "C2/m", "property": "point defect", "of": {"defect": "interstitial H"}, "method": {"name": "r²SCAN supercell at one k-point, searched from several starting structures in PBEsol, corrected for its size, and set against HSE06's band edges", "program": "VASP 6.6.1, with our DFT code for the band edges and the permittivity, and pydefect 0.10.1 for the correction", "known_error": "Hydrogen's levels were 0.07 eV from measured ones on average in eight semiconductors, though in wide gaps it came out deep where a shallow state is also seen; formation energies were 0.5 eV off for Schottky and Frenkel pairs, nearly all in halides, and a like calculation of neutral oxygen vacancies was 0.8 eV off."}, "notes": ["Charges from +1 to −1 were calculated, in a supercell of 56 atoms whose images lie 9.5 Å apart. There, at one mean-value k-point, away from Γ, VASP relaxed 13 defect structures with PBEsol, and then, with r²SCAN, the best at each charge that the defect held. A relaxation stops, often at its first step in the second functional, once it is predicted to gain under 4 meV more in the first or 8 meV in the second, and that gain is counted. One that runs out of steps may have up to 50 meV left. The size correction (after Kumagai and Oba) uses a static permittivity of 12.4 to 14.9 by axis.", "Only its likeliest places were calculated, so a lower one may have been missed. Only the nearest neighbours are listed, so longer bonds may be left out. HSE06 often makes so wide a gap too narrow, by a few tenths of an eV or, in the widest, by over 2 eV, so levels may lie further from one edge or both than is given, and one just inside the true gap may be missed. The edges' error also passes into the formation energies of charged states, and of those with a shallow or localised carrier.", "The remaining notes are on the crystal's structure and ground state.", "The gap in r²SCAN is typically 20 to 30% too narrow, by our tests."], "values": {"host_band_gap_eV": 3.24, "stable_charges": [1, -1], "transition_levels": [{"charges": "+1/-1", "above_valence_band_eV": 2.33, "below_conduction_band_eV": 0.9}], "formation_energy_with_fermi_level_at_valence_band_top_eV": {"+1": -1.28, "-1": 3.39}, "formation_energy_with_fermi_level_in_mid_gap_eV": 0.34, "growth_for_these_energies": {"favours_the_defect": "most", "chemical_potentials_from_elements_at_0_K_eV": {"H": -0.71}, "in_equilibrium_with": ["H₂ gas at 1000 K and 1 bar"]}}, "structure": {"cell": {"a": 15.134, "b": 3.825, "c": 9.522, "beta": 99.54}, "sites": [["Y", "4i", 0.0524, 0, 0.2625], ["Y", "4i", 0.1967, 0, 0.672], ["Y", "4i", 0.3895, 0, 0.0555], ["O", "4i", 0.4599, 0, 0.8613], ["N", "4i", 0.0951, 0, 0.8055], ["S", "4i", 0.2152, 0, 0.1519], ["S", "4i", 0.3648, 0, 0.5302]], "relaxed_in": "r²SCAN", "starting_structure": "a calculated one, made by putting other elements into a structure from the Materials Project or the Crystallography Open Database and relaxing it with the learned potential PET-OMat"}, "ground_state": {"method": "r²SCAN", "program": "our DFT code", "energy_above_hull_meV_per_atom": 7, "magnetic_order": "none"}, "notes_on_the_results": {"notes": ["Aligned by the mean electrostatic potential, HSE06's valence-band top lies 0.49 eV below r²SCAN's, and its conduction-band bottom 0.16 eV above r²SCAN's, whose gap is 2.59 eV with the supercell's settings. Unless it is said below, a deep level stays put while those edges move, so its depth changes by that edge's shift.", "The level (+1/−1) takes more than one electron at once (negative U), and there the charge 0 lies 0.83 eV higher by a hydrogen-like estimate.", "At a charge of +1, it has 1 N at 1.04 Å. At a charge of −1, it has 3 Y at 2.31 to 2.49 Å and 1 N at 2.74 Å.", "H₂ is taken as no richer than at 1000 K and 1 bar, and all else is at 0 K. Steam and hydrogen's other gaseous compounds are counted only as solids at 0 K, so in a crystal that hydrogen reduces easily the true formation energy is higher. With the Fermi level less than 1.28 eV above the valence-band top its energy is below zero, so it would form until it had pushed the Fermi level back."]}, "run_times": {"this_property": ["Our DFT code, r²SCAN single point (14 atoms, 36 k-points): 8 s on 4 vCPUs (AMD EPYC).", "Our DFT code, HSE06 single point with band energies (14 atoms, 36 k-points, bands at 3 k-points): 80 s on 16 vCPUs (AMD EPYC).", "Our DFT code, r²SCAN single point with band energies (14 atoms, 81 k-points, bands at 4 k-points): 13 s on 4 vCPUs (AMD EPYC).", "Our DFT code, r²SCAN DFPT Γ-point phonons, permittivity and Born charges with their ground state (14 atoms, 60 k-points, further k-points of its own for the field's response): 60 s on 16 vCPUs (AMD EPYC).", "pydefect, finite-size charge corrections, 13 runs: 2 to 3 s each on 4 vCPUs (AMD EPYC), summing to 36 s.", "Its runs, timed or not, include those on the perfect crystal, and any on an element, but not those behind its hull of competing phases."]}}